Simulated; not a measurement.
{"formula": "CaZnSi3O8", "space_group": "P-1", "property": "refractive index and optical absorption", "method": {"name": "r²SCAN by independent particles, moved to HSE06's gap, without excitons, local fields, phonons or spin–orbit coupling", "program": "dft", "known_error": "In our tests on 54 crystals with direct gaps over 1.2 eV, it missed the refractive index measured below the gap by 3% on average, while Abbe numbers were about a quarter too high, and absorption near the edge was often only half the measured."}, "notes": ["The onsets share the error of HSE06's gap. In our tests on 19 crystals other than halides to which it gave over 6 eV, HSE06 missed the measured gap, mostly an edge of absorption, by 0.65 eV on average, and was usually too narrow.", "The remaining notes are on the crystal's structure and ground state.", "The gap in r²SCAN is typically 20 to 30% too narrow, by our tests."], "structure": {"cell": {"a": 7.214, "b": 8.117, "c": 7.963, "alpha": 53.88, "beta": 73.66, "gamma": 63.74}, "sites": [["Ca", "2i", 0.1484, 0.2241, 0.0454], ["Zn", "2i", 0.2057, 0.6754, 0.6367], ["Si", "2i", 0.2483, 0.3336, 0.3399], ["Si", "2i", 0.3084, 0.9181, 0.7771], ["Si", "2i", 0.3687, 0.7246, 0.2213], ["O", "2i", 0.0492, 0.4038, 0.2271], ["O", "2i", 0.175, 0.791, 0.8045], ["O", "2i", 0.2315, 0.1714, 0.589], ["O", "2i", 0.2656, 0.8446, 0.3468], ["O", "2i", 0.2738, 0.5418, 0.2985], ["O", "2i", 0.2826, 0.9293, 0.9825], ["O", "2i", 0.3845, 0.3696, 0.7913], ["O", "2i", 0.4448, 0.2026, 0.2489]], "relaxed_in": "r²SCAN", "starting_structure": "a measured one from the Crystallography Open Database"}, "values": {"refractive_index_at_long_wavelengths": 1.59, "electronic_permittivity": 2.53, "refractive_index_at_589_nm": 1.6, "refractive_index_at_589_nm_by_polarisation": {"at 30° from a": 1.59, "at 30° from b": 1.61, "at 56° from c": 1.62}, "birefringence_at_long_wavelengths": 0.024, "birefringence_at_589_nm": 0.025, "abbe_number": 71, "onset_of_direct_absorption_at_1_per_μm_eV": 6.6, "onset_above_band_gap_eV": 0.52, "onset_of_direct_absorption_at_10_per_μm_eV": 7.79, "direct_absorption_at_589_nm_per_μm": 0, "efficiency_of_an_ideal_solar_cell_0.5_μm_thick_by_direct_absorption_percent": 0.0}, "ground_state": {"method": "r²SCAN", "program": "dft", "energy_above_hull_meV_per_atom": 4, "magnetic_order": "none"}, "notes_on_the_results": {"notes": ["Every transition is moved up by 1.24 eV, which makes the least direct gap 6.08 eV, as in HSE06. That is also its band gap.", "The transition across r²SCAN's least direct gap, at Γ, is weak: its Kane energy 2|p|²/m is 0.38 eV, as a mean over polarisations. The first transition at that point whose mean Kane energy is 1 eV or more lies 0.54 eV higher.", "Direct absorption that is under 1 per μm, but can still matter in a thick piece, begins at the least direct gap of 6.08 eV.", "Some polarisation reaches 1 per μm at 6.17 eV, and at 6.88 eV all of them do, a spread of 0.71 eV. The first polarisation lies at 55° from a and the last at 29° from b, 87° apart.", "Up to 13 eV, the mean ε₂, smoothed, has a peak of 3.0 at 11.5 eV.", "The remaining notes are on the crystal's structure and ground state.", "The crystal's relaxation began in space group P-1 with 52 atoms in the primitive cell, and ended within 0.03 Å of a smaller cell in that group."]}, "run_times": {"this_property": ["HSE06 single point with band energies (26 atoms, 18 k-points, bands at 6 k-points): 24 s on 16 vCPUs (AMD EPYC).", "r²SCAN single point with independent-particle optics, 2 runs (26 atoms, 60 k-points): 14 s (1 k-point for the optics, 58 empty bands) and 3.8 min (85 empty bands) on 16 vCPUs (AMD EPYC).", "Together these used 70 vCPU-minutes."]}}